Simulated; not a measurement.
{"formula": "LaPt4B", "space_group": "P6/mmm", "property": "orbital make-up of the electronic states", "method": {"name": "r²SCAN, with Löwdin's projections of the states", "program": "our DFT code", "known_error": "In our tests on 61 crystals, our DFT code and VASP agreed within 0.05 eV on a centre and 1 point on a share nine times in ten, but another choice of orbitals often changes a share by 10 to 60% of itself, and typically moves a centre by 0.1 eV, or by 0.3 for an early metal's d and 0.7 for a metal's p."}, "notes": ["Our DFT code projects the states on free atoms' orbitals, made orthogonal by Löwdin's method, and our own script averages over energy, so counts and shares are approximate.", "A shell's centre is the mean energy of the middle 80% of its filled states, over all its element's atoms, and its marks are the means around their 10% and 90% points. Its count includes its share of the bonds, so a formally empty shell has one too.", "Energies are from the Fermi level, and states are counted down to −12 eV, or −17 for La 5d and B 2p. A shell may have gaps between its marks, so its centre is a mean and needn't be a level. Weight in a distant band can pull a mark far out, and the centre too.", "Densities of states are of both spins, and are converged to about 5%, except beside narrow peaks and in dips. Those at the Fermi level are averaged over about 0.1 eV, so beside a steep edge they take in its tail.", "The rest of the states lies in shells that aren't named, such as most elements' outer s, or in no orbital, as between the atoms. Most metals' empty p shells aren't projected on, so their neighbours' counts and shares take in part of that weight.", "The d shell of La is wide enough to take in part of the neighbours' states, so its weight in the filled states and at the Fermi level can be too high.", "The f shell of La is empty in the free atom, so its count is mixed in from other states, and its weight in the filled states and at the Fermi level depends much on the projection.", "These states are calculated without spin–orbit coupling, which would split Pt 5d."], "structure": {"cell": {"a": 5.497, "c": 7.672}, "sites": [["La", "1a", 0, 0, 0], ["La", "1b", 0, 0, 0.5], ["Pt", "2c", "1/3", "2/3", 0], ["Pt", "6i", 0.5, 0, 0.3], ["B", "2d", "1/3", "2/3", 0.5]], "relaxed_in": "r²SCAN", "starting_structure": "a calculated one from the Materials Project"}, "values": {"filled_shells": {"La 5d": {"electrons_per_atom": 2.0, "centre_eV": -3.6, "lower_mark_eV": -7.0, "upper_mark_eV": -0.8}, "La 4f": {"electrons_per_atom": 0.2, "centre_eV": -2.63, "lower_mark_eV": -5.4, "upper_mark_eV": -0.6}, "Pt 5d": {"electrons_per_atom": 8.9, "centre_eV": -3.66, "lower_mark_eV": -6.3, "upper_mark_eV": -1.3}, "B 2p": {"electrons_per_atom": 2.5, "centre_eV": -5.29, "lower_mark_eV": -7.9, "upper_mark_eV": -1.3}}, "states_at_the_fermi_level_per_eV_per_atom": 0.28, "mean_states_per_eV_per_atom_in_ranges_from_the_fermi_level": {"−1.5 to 0 eV": 0.67, "−0.3 to 0 eV": 0.3, "0 to 0.3 eV": 0.29, "0 to 1.5 eV": 0.43}, "shares_at_the_fermi_level_percent": {"Pt 5d": 40, "La 5d": 22, "B 2p": 11, "La 4f": 3, "the rest": 24}, "states_at_the_fermi_level_per_eV_per_atom_of_its_element": {"La 5d": 0.37, "La 4f": 0.047, "Pt 5d": 0.17, "B 2p": 0.18}}, "ground_state": {"method": "r²SCAN", "program": "our DFT code", "energy_above_hull_meV_per_atom": 3, "magnetic_order": "none"}, "notes_on_the_results": {"notes": ["Within 1.5 eV of the Fermi level the density of states, per eV and atom and averaged over about 0.1 eV, is highest (1.18) at −1.20 eV. Within 1.5 eV of the Fermi level it is lowest (0.27) at +0.15 eV."]}, "run_times": {"this_property": ["Our DFT code, r²SCAN single point with density of states (12 atoms, 320 k-points, 1,764-point k-mesh for the density of states): 19 s on 16 vCPUs (AMD EPYC)."]}}